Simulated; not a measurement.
{"formula": "YMgRh", "space_group": "P-62m", "property": "optical response and colour of a metal", "method": {"name": "r²SCAN", "program": "dft", "known_error": "In our tests on 21 metals, its reflectance near 633 nm missed the measured one by 4 percentage points in the median, but by 19 to 28 in copper, TiN and AuAl₂, and in an earlier test by 38 in VN."}, "notes": ["The spectrum is that of independent particles, without local fields or spin–orbit coupling. The free electrons' damping isn't calculated, but taken as 0.1 eV. The transitions between bands are smeared by 0.1 eV, and their lifetimes, which would smooth peaks and dips, are left out.", "A reflectance is a flat surface's at normal incidence, and the colour is that of its mirror reflection in daylight. They and ε are means over polarisations. The film is free-standing and has that mean ε, and the sunlight is AM1.5G. The sphere is far smaller than the wavelength, and a value for a range is a mean over photon energy. The dip is the lowest clear local minimum from 390 to 750 nm, and its place is only rough.", "The lowest plasmon is taken as the first energy at which ε₁ rises through zero with an ε₂ under 2, or under 5 if that zero is sharp. The strongest peak of energy loss can lie far higher. Over 8 eV ε₁ often grazes zero, so the plasmon can be many eV wide, and another zero could have counted. Its energy hasn't been tested against measurement."], "caution": "The crystal's structure or ground state is in some doubt; see the notes after the results.", "structure": {"cell": {"a": 7.279, "c": 4.035}, "sites": [["Y", "3f", 0.4124, 0, 0], ["Mg", "3g", 0.7575, 0, 0.5], ["Rh", "1a", 0, 0, 0], ["Rh", "2d", "1/3", "2/3", 0.5]], "relaxed_in": "r²SCAN", "starting_structure": "a calculated one from the Open Quantum Materials Database"}, "values": {"unscreened_plasma_energy_of_free_electrons_eV": 3.41, "least_unscreened_plasma_energy_over_polarisations_eV": 3.35, "polarisation_of_plasmon_and_onset": "none, as they are those of the mean ε", "lowest_plasmon_eV": 11.74, "interband_onset_eV": null, "reflectance_percent": {"450 nm": 56, "550 nm": 55, "633 nm": 56, "650 nm": 58}, "permittivity_at_633_nm": {"ε1": -3.5, "ε2": 18}, "dip_in_reflectance": {"wavelength_nm": 580, "reflectance_percent": 53}, "interband_ε2": {"0.5 eV": 46, "0.75 eV": 47, "1 eV": 45, "1.25 eV": 43, "1.5 eV": 24, "2 eV": 17, "3 eV": 13, "5 eV": 4.6}, "plasmonic_quality_−ε1/ε2_at_633_nm": 0.2, "colour_CIELAB": {"L*": 79, "a*": -1, "b*": -1, "C*": 2}, "sunlight_absorbed_by_an_opaque_piece_percent": 38, "daylight_through_a_10_nm_film_percent": 23, "width_of_hyperbolic_range_eV": 0.0, "absorption_of_a_small_sphere_in_water_um2_per_um3": {"400 to 700 nm": 16, "700 to 1350 nm": 4.6}, "mean_interband_ε2_from_800_to_2500_nm": 42}, "ground_state": {"method": "r²SCAN", "program": "dft", "energy_above_hull_meV_per_atom": 8, "magnetic_order": "none"}, "notes_on_the_results": {"notes": ["The free electrons' plasma energy is 3.41 eV (3.3 across c and 3.5 along c). The mean ε₁ first rises through zero at 0.56 eV, but with an ε₂ of 55 that is too damped to count as a plasmon. The lowest zero that is sharp, or has little loss, is the plasmon at 11.74 eV.", "The mean ε₂ of the transitions between bands is already over 1 at 0.3 eV, the lowest energy that is looked at, so no onset is given. A clear window, in which it stays under 1 just above the plasmon, is looked for only where the plasmon lies under 5 eV.", "The absorption of a small sphere of it in water has no strong, clear peak between 0.5 and 5 eV, but rises to 117 μm² per μm³ by 5 eV. The sphere's plasmon needs ε₁ near −3.5 and a small ε₂.", "From 0.49 eV to 0.92 eV, ε₁ is negative for one polarisation and positive for another, and that is the widest of several such stretches. But to count as hyperbolic it has to be larger in size than ε₂ in both, and no such range is 0.05 eV wide. Within that stretch it comes nearest at 0.60 eV, where ε is 11 + 59i across c and −17 + 50i along c.", "The remaining notes are on the crystal's structure and ground state.", "The crystal lies 8 meV per atom above another structure of this formula, one built by analogy with a form of NdMgRh, in space group Pnma."]}, "run_times": {"this_property": ["r²SCAN single point with independent-particle optics (9 atoms, 396 k-points, 143 bands, k·p interpolation between the k-points): 84 s on 4 vCPUs (AMD EPYC)."]}}